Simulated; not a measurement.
{"material": "amorphous SiO₂/largely crystalline HfO₂ with an oxide layer of 50% Mg and 50% Y", "family": "dipole layers between amorphous silica and largely crystalline hafnia", "design": {"dopant": "Mg", "codopant": "Y", "share": 50}, "added_cations_1e14_per_cm2": {"Mg": 3.63, "Y": 3.63}, "method": "Learned potentials made this structure. NEP89 quenched the two films, and PET-MAD relaxed them, and then, with every mass set to 25 u, melted the middle of the stack at 5000 K, held it at 3200 K for 4.5 ps, cooled it to 1400 K in 9 ps and then to 100 K, and relaxed it. r²SCAN at 500 eV (PAW, Γ point, dipole correction) then relaxed it for up to 12 steps, towards 0.12 eV/Å. Atoms tagged 0 stayed where the potentials put them, and those tagged 2 moved as one body. The undoped stacks' and crystalline oxides' values were calculated beforehand in the DFT code, with the same PAW files. A threshold shift is the vacuum step of a blank, which is the same stack with a layer of HfO₂, less this stack's.", "check_against_measurements": "This method missed its check: for six elements, differences between mean shifts were 0.32 V off, where 0.25 was allowed and predicting no change gives 0.44. That supports a large change's direction, and not its size. The other quantities are unchecked. Measured with Y alone, in other stacks: −0.14 V for 0.1 nm of its oxide, and −0.22 V for 0.7 nm (Zheng et al., IEEE Transactions on Electron Devices, 2022).", "limits": "There is no silicon channel, gate metal or fixed charge, and the layer was put at the interface by hand. The potentials have no explicit long-range electrostatics. PET-MAD's energies favour large dipoles more than r²SCAN's do, so it probably exaggerates differences between layers. The slab's free faces can set its gap. The melt's height is fixed by an assumed volume for each oxide, which the added thickness mostly repeats.", "note": "This is one small glass. Its step scatters from glass to glass by 0.6 to 1.2 V, depending on the layer, so only the mean of many is a prediction. A state's shares are as the DFT code divides it among the atoms, and another division would give other shares.", "zero_of_the_shifts": "The blank only adds HfO₂ to HfO₂, which should shift nothing, yet its vacuum step lies 0.26 ± 0.05 V from that of the stack with no layer, for an unknown cause. So the zero of these shifts is unsure by about that much, and those from the blank were mostly more negative than the measured ones.", "threshold_shift_of_all_cells_V": {"mean": -0.422, "standard_error": 0.072, "cells": 128, "mean_from_the_stack_with_no_layer": -0.158}, "r2SCAN": {"vacuum_step_hafnia_less_silica_eV": -1.139, "slab_gap_eV": 4.207, "highest_filled_state_shares": {"O": 0.96, "Si": 0.0, "Hf": 0.04, "Mg": 0.0, "Y": 0.0}, "lowest_empty_state_shares": {"O": 0.47, "Si": 0.01, "Hf": 0.45, "Mg": 0.02, "Y": 0.06}, "threshold_shift_V": -0.244, "largest_force_left_eV_per_angstrom": 0.322, "dopants": {"Mg": {"effective_coordination_number": 5.0, "oxygen_bond_angstrom": 2.087, "share_of_its_oxygens_on_Si": 0.47, "share_of_its_oxygens_on_Hf": 0.71}, "Y": {"effective_coordination_number": 5.5, "oxygen_bond_angstrom": 2.306, "share_of_its_oxygens_on_Si": 0.59, "share_of_its_oxygens_on_Hf": 0.45}}, "Si_O_Si_bridges": 42, "oxygens_on_one_Si": 13, "O_O_bonds": 0}, "structure_from_the_learned_potentials": {"cell_angstrom": [10.5, 10.5, 29.0], "elements": "O O O O O O O O Si O Si O O O Si O Si O O Si O Si O O Si Si Si O O O Si O O O Si O Si O O O Si O O O O O O O O Si Si Si Si O Si O O O O Si O O Si O Si O Si O O O Si Si Hf O O Hf Hf O O O O Hf O O O O O Hf O Hf O O O O Hf O O Hf O Hf O Hf O O O O O O Hf O O O O Hf Hf Hf O Hf O O Hf O O O Hf O Hf O O O Hf Hf O O Hf O Hf O O O Hf O Hf O O O Mg O O O O O Y O Mg Y Mg O Mg O Y Y", "tags": "001010101101101100101000000111100101010101101000101000101111001110101011212122221212212111121121211212122211222212112122112122122122112111121211111111111111111111", "positions_angstrom": [[5.346, 7.885, 5.772], [6.791, 5.822, 6.173], [8.97, 10.137, 10.155], [0.037, 2.566, 6.988], [5.355, 5.3, 11.993], [3.437, 4.273, 8.407], [10.482, 3.243, 12.341], [1.665, 0.792, 6.02], [4.069, 9.109, 11.726], [6.824, 1.396, 10.48], [1.586, 2.216, 6.782], [7.173, 4.886, 10.042], [10.356, 8.2, 11.362], [2.336, 8.826, 7.519], [8.197, 0.99, 9.683], [4.065, 7.257, 16.714], [7.77, 0.373, 6.621], [4.191, 5.452, 6.149], [7.834, 4.177, 12.556], [1.474, 7.513, 7.995], [5.269, 2.56, 12.156], [8.383, 5.905, 6.442], [7.542, 0.557, 8.217], [5.347, 9.317, 7.969], [9.937, 8.491, 6.232], [5.214, 8.133, 9.083], [2.143, 9.734, 6.158], [1.595, 3.202, 10.22], [7.956, 9.093, 12.188], [4.076, 8.366, 10.187], [9.417, 9.507, 11.573], [5.153, 6.782, 8.168], [8.458, 3.424, 8.308], [3.388, 6.117, 14.033], [2.932, 2.97, 9.222], [4.6, 0.094, 11.21], [5.375, 6.476, 6.571], [7.537, 6.606, 12.045], [8.534, 5.994, 8.068], [2.411, 8.556, 11.952], [9.028, 3.075, 6.81], [5.158, 1.638, 14.447], [9.83, 4.644, 10.153], [8.937, 9.77, 6.322], [1.141, 6.111, 12.08], [9.098, 7.178, 5.696], [3.725, 9.862, 5.717], [1.899, 6.135, 7.215], [9.459, 2.03, 10.154], [8.52, 4.809, 9.178], [6.881, 8.049, 11.583], [2.922, 4.879, 6.976], [5.168, 9.394, 6.34], [10.449, 7.977, 7.687], [4.354, 0.253, 14.714], [0.84, 8.941, 5.453], [6.61, 8.113, 9.991], [5.522, 4.106, 14.401], [9.695, 6.751, 16.33], [3.882, 3.415, 17.58], [6.382, 10.398, 5.907], [2.355, 1.893, 8.169], [1.316, 7.468, 11.204], [4.246, 2.312, 9.875], [4.654, 2.992, 13.585], [8.192, 1.866, 6.113], [5.246, 1.549, 10.904], [2.261, 3.598, 6.185], [1.6, 7.264, 9.611], [8.988, 4.465, 5.958], [10.492, 3.208, 10.682], [6.879, 5.074, 11.622], [3.887, 2.327, 23.121], [2.888, 0.492, 15.4], [2.598, 4.08, 23.491], [7.977, 7.851, 16.53], [1.222, 4.079, 22.022], [0.099, 9.329, 21.725], [7.879, 5.822, 21.531], [7.874, 9.324, 21.53], [6.547, 0.956, 19.645], [3.884, 9.327, 23.122], [8.772, 4.315, 15.244], [5.352, 5.828, 21.724], [5.038, 7.577, 23.543], [8.899, 4.339, 18.245], [2.626, 9.327, 21.539], [5.373, 7.723, 18.305], [9.184, 7.319, 18.815], [0.264, 7.872, 17.771], [4.328, 9.718, 18.425], [7.844, 7.576, 23.483], [6.783, 9.138, 17.681], [8.465, 1.489, 14.952], [1.221, 7.58, 22.023], [1.352, 6.025, 17.628], [2.593, 0.577, 23.493], [2.639, 9.282, 19.509], [3.763, 7.43, 19.495], [3.889, 5.827, 23.119], [5.152, 10.046, 15.906], [6.473, 4.079, 22.016], [9.733, 1.572, 18.817], [10.284, 7.58, 23.547], [5.04, 4.078, 23.544], [2.596, 7.58, 23.495], [5.269, 2.571, 17.26], [1.295, 4.124, 19.848], [9.132, 9.327, 23.114], [2.629, 5.831, 21.538], [0.102, 2.33, 21.725], [5.348, 9.329, 21.726], [2.855, 2.218, 18.029], [9.134, 2.328, 23.115], [5.888, 0.462, 17.81], [2.551, 6.201, 15.78], [5.035, 0.578, 23.546], [1.139, 2.281, 19.045], [7.842, 0.58, 23.479], [10.282, 0.578, 23.543], [10.117, 4.712, 16.626], [9.508, 9.44, 16.769], [7.845, 4.081, 23.492], [6.481, 7.308, 19.914], [6.465, 0.579, 22.014], [7.876, 2.336, 21.531], [9.6, 0.977, 16.543], [0.105, 5.83, 21.73], [10.287, 4.077, 23.545], [1.578, 0.521, 19.918], [1.219, 0.579, 22.021], [9.134, 5.826, 23.117], [0.914, 5.008, 14.856], [7.129, 7.457, 14.889], [6.468, 7.579, 22.013], [3.936, 4.626, 18.68], [2.512, 5.806, 19.43], [1.667, 9.346, 17.785], [1.288, 7.637, 19.77], [2.627, 2.325, 21.54], [7.854, 5.896, 19.338], [5.35, 2.329, 21.726], [7.944, 2.426, 19.332], [0.49, 1.038, 14.99], [1.763, 8.101, 15.45], [6.848, 6.432, 17.557], [2.198, 4.82, 13.15], [5.415, 8.232, 12.351], [0.451, 2.787, 16.959], [10.228, 10.445, 12.608], [7.636, 1.601, 17.351], [3.824, 9.843, 13.437], [7.002, 2.951, 15.579], [6.9, 4.082, 19.862], [9.798, 1.644, 13.496], [9.59, 5.17, 13.278], [3.232, 9.194, 16.56], [3.171, 4.097, 16.271], [2.017, 2.419, 15.551], [3.05, 3.102, 13.637], [5.497, 6.355, 13.907], [1.513, 9.741, 14.015]]}, "structure_after_r2SCAN": {"cell_angstrom": [10.5, 10.5, 29.0], "elements": "O O O O O O O O Si O Si O O O Si O Si O O Si O Si O O Si Si Si O O O Si O O O Si O Si O O O Si O O O O O O O O Si Si Si Si O Si O O O O Si O O Si O Si O Si O O O Si Si Hf O O Hf Hf O O O O Hf O O O O O Hf O Hf O O O O Hf O O Hf O Hf O Hf O O O O O O Hf O O O O Hf Hf Hf O Hf O O Hf O O O Hf O Hf O O O Hf Hf O O Hf O Hf O O O Hf O Hf O O O Mg O O O O O Y O Mg Y Mg O Mg O Y Y", "tags": "001010101101101100101000000111100101010101101000101000101111001110101011212122221212212111121121211212122211222212112122112122122122112111121211111111111111111111", "positions_angstrom": [[5.346, 7.885, 5.772], [6.791, 5.822, 6.173], [8.955, 10.157, 10.081], [0.037, 2.566, 6.988], [5.423, 5.385, 11.937], [3.437, 4.273, 8.407], [10.557, 3.297, 12.298], [1.665, 0.792, 6.02], [4.042, 9.065, 11.66], [6.828, 1.423, 10.467], [1.586, 2.216, 6.782], [7.181, 4.803, 10.039], [10.306, 8.226, 11.288], [2.336, 8.826, 7.519], [8.194, 1.027, 9.664], [4.093, 7.046, 16.221], [7.77, 0.373, 6.621], [4.191, 5.452, 6.149], [7.85, 4.248, 12.608], [1.474, 7.513, 7.995], [5.197, 2.589, 12.057], [8.383, 5.905, 6.442], [7.542, 0.557, 8.217], [5.347, 9.317, 7.969], [9.937, 8.491, 6.232], [5.214, 8.133, 9.083], [2.143, 9.734, 6.158], [1.618, 3.235, 10.224], [7.934, 9.13, 12.151], [4.042, 8.33, 10.146], [9.383, 9.528, 11.492], [5.153, 6.782, 8.168], [8.458, 3.424, 8.308], [3.191, 5.802, 13.693], [2.932, 2.97, 9.222], [4.635, 0.054, 11.148], [5.375, 6.476, 6.571], [7.661, 6.637, 11.842], [8.534, 5.994, 8.068], [2.358, 8.476, 11.873], [9.028, 3.075, 6.81], [5.065, 1.55, 14.275], [9.866, 4.655, 10.076], [8.937, 9.77, 6.322], [0.928, 6.114, 12.07], [9.098, 7.178, 5.696], [3.725, 9.862, 5.717], [1.899, 6.135, 7.215], [9.456, 2.052, 10.174], [8.52, 4.809, 9.178], [6.885, 8.05, 11.553], [2.922, 4.879, 6.976], [5.168, 9.394, 6.34], [10.449, 7.977, 7.687], [4.293, 0.157, 14.517], [0.84, 8.941, 5.453], [6.597, 8.16, 9.969], [5.352, 4.03, 14.306], [9.727, 6.614, 15.82], [3.815, 3.237, 17.349], [6.382, 10.398, 5.907], [2.355, 1.893, 8.169], [1.224, 7.417, 11.169], [4.241, 2.259, 9.804], [4.506, 2.918, 13.472], [8.192, 1.866, 6.113], [5.237, 1.525, 10.845], [2.261, 3.598, 6.185], [1.566, 7.213, 9.592], [8.988, 4.465, 5.958], [10.494, 3.248, 10.663], [6.942, 5.114, 11.602], [3.749, 2.14, 22.771], [2.846, 0.329, 15.248], [2.46, 3.893, 23.141], [7.962, 7.582, 16.278], [1.084, 3.892, 21.672], [-0.038, 9.142, 21.375], [7.741, 5.635, 21.181], [7.736, 9.137, 21.18], [6.443, 0.724, 19.356], [3.746, 9.14, 22.772], [8.64, 4.225, 15.266], [5.215, 5.641, 21.374], [4.9, 7.39, 23.193], [8.842, 4.083, 18.117], [2.488, 9.14, 21.189], [5.286, 7.498, 17.935], [9.078, 7.01, 18.222], [0.259, 7.746, 17.301], [4.256, 9.503, 18.086], [7.706, 7.389, 23.133], [6.716, 8.898, 17.334], [8.421, 1.437, 14.708], [1.083, 7.393, 21.673], [1.259, 5.842, 17.324], [2.455, 0.39, 23.143], [2.544, 9.092, 19.17], [3.636, 7.232, 19.071], [3.752, 5.64, 22.769], [5.149, 9.864, 15.598], [6.335, 3.891, 21.666], [9.627, 1.364, 18.521], [10.146, 7.393, 23.197], [4.902, 3.89, 23.194], [2.458, 7.393, 23.145], [5.196, 2.4, 17.034], [1.172, 3.955, 19.515], [8.994, 9.14, 22.764], [2.492, 5.644, 21.188], [-0.036, 2.142, 21.375], [5.21, 9.142, 21.376], [2.76, 2.05, 17.764], [8.996, 2.141, 22.765], [5.833, 0.239, 17.514], [2.436, 5.934, 15.434], [4.898, 0.391, 23.196], [1.044, 2.09, 18.779], [7.704, 0.393, 23.129], [10.145, 0.391, 23.193], [10.083, 4.538, 16.533], [9.426, 9.259, 16.429], [7.707, 3.893, 23.142], [6.372, 7.118, 19.563], [6.328, 0.392, 21.664], [7.738, 2.149, 21.181], [9.508, 0.818, 16.295], [-0.033, 5.643, 21.38], [10.149, 3.889, 23.195], [1.461, 0.308, 19.587], [1.081, 0.392, 21.671], [8.996, 5.639, 22.767], [0.786, 4.783, 14.718], [7.348, 6.983, 14.544], [6.33, 7.392, 21.663], [3.858, 4.451, 18.446], [2.39, 5.62, 19.104], [1.618, 9.218, 17.437], [1.165, 7.486, 19.406], [2.49, 2.138, 21.19], [7.723, 5.667, 19.014], [5.212, 2.142, 21.376], [7.831, 2.237, 19.025], [0.445, 0.926, 14.835], [1.642, 7.904, 15.246], [6.73, 6.169, 17.225], [1.783, 4.471, 12.887], [5.413, 8.2, 12.32], [0.373, 2.643, 16.756], [10.22, 10.478, 12.487], [7.538, 1.393, 17.062], [3.724, 9.762, 13.265], [6.926, 2.868, 15.35], [6.737, 3.888, 19.518], [9.804, 1.704, 13.332], [9.314, 5.55, 13.532], [3.202, 8.975, 16.243], [3.094, 3.937, 16.057], [1.958, 2.252, 15.385], [2.899, 2.894, 13.494], [5.308, 6.265, 13.865], [1.417, 9.645, 13.83]]}, "run_times": ["melt and quench of 2 cells with the learned potential PET-MAD, 64 runs (162 atoms): 3,751 to 5,517 s each on 4 vCPUs (AMD EPYC).", "r²SCAN relaxation, 128 runs (162 atoms): 134 to 1,151 s each on 16 vCPUs (AMD EPYC, Intel Xeon).", "HSE06 single point, 4 runs (162 atoms): 426 to 586 s each on 16 vCPUs (AMD EPYC)."]}